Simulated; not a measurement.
{"formula": "La3GaO6", "space_group": "Cmc2_1", "property": "point defect", "of": {"defect": "La vacancy", "site": ["La", "8b", 0.1937, 0.3929, 0.0375]}, "method": {"name": "HSE06 supercell at one k-point, with the atoms held where r²SCAN left them after a search in PBEsol, and corrected for its size", "program": "VASP 6.6.1, with our DFT code for the band gap and the permittivities, and pydefect 0.10.1 for the correction", "known_error": "This sort of defect wasn't checked systematically, but donors' levels deeper than 0.1 eV were 0.3 eV from measured ones on average, and anion vacancies' 0.5 eV."}, "notes": ["At a charge of −1 or above, the vacancy's holes can bond the anions around it in many ways. So further starting structures brought those anions together, or moved one towards the empty site. The most promising new structures, if any, were also relaxed in r²SCAN, and count where it finds them clearly lower. A still lower one isn't ruled out. Much of the conduction-band bottom lies on La, whose 4f levels r²SCAN misplaces, so the defect's levels are less sure than usual.", "Only the nearest neighbours are listed, so longer bonds may be left out.", "The remaining notes are on the crystal's structure and ground state.", "The gap in r²SCAN is typically 20 to 30% too narrow, by our tests."], "caution": "Some of these results are doubtful; see the notes after them.", "values": {"host_band_gap_eV": 5.48, "stable_charges": [3, 2, 1, 0, -1, -3], "transition_levels": [{"charges": "+3/+2", "above_valence_band_eV": 0.37, "below_conduction_band_eV": 5.11}, {"charges": "+2/+1", "above_valence_band_eV": 0.66, "below_conduction_band_eV": 4.82}, {"charges": "+1/0", "above_valence_band_eV": 1.21, "below_conduction_band_eV": 4.27}, {"charges": "0/-1", "above_valence_band_eV": 1.66, "below_conduction_band_eV": 3.83}, {"charges": "-1/-3", "above_valence_band_eV": 1.79, "below_conduction_band_eV": 3.69}]}, "structure": {"cell": {"a": 9.404, "b": 11.829, "c": 5.684}, "sites": [["La", "4a", 0, 0.1053, 0], ["La", "8b", 0.1937, 0.3929, 0.0375], ["Ga", "4a", 0, 0.3085, 0.5752], ["O", "4a", 0, 0.286, 0.2537], ["O", "4a", 0, 0.4547, 0.6992], ["O", "8b", 0.1516, 0.2402, 0.7365], ["O", "8b", 0.159, 0.0114, 0.2719]], "relaxed_in": "r²SCAN", "starting_structure": "a calculated one from the Materials Project"}, "ground_state": {"method": "r²SCAN", "program": "our DFT code", "energy_above_hull_meV_per_atom": 0, "magnetic_order": "none"}, "notes_on_the_results": {"notes": ["Charges from +3 to −3 were calculated, in a supercell of 60 atoms whose images lie 9.5 Å apart. There, at one mean-value k-point, away from Γ, VASP relaxed 68 defect structures with PBEsol, and then, with r²SCAN, the best at each charge that the defect held. A relaxation stops, often at its first step in the second functional, once it is predicted to gain under 4 meV more in the first or 8 meV in the second, and that gain is counted. One that runs out of steps may have up to 50 meV left. The size correction (after Kumagai and Oba) uses a static permittivity of 16.4 to 18.5 by axis. Of two sites it is on the one that is lowest at a charge of −3, by 0.48 eV in PBEsol. Its other charges were started only there, and on another site its levels may differ.", "VASP then ran HSE06 on seven of the defect's structures and on the perfect cell, with the atoms held. Those are the states that were stable in r²SCAN or might become so, and the hybrid hasn't tested any other charge. The valence-band top is the perfect cell's highest level, moved by r²SCAN's step from its k-point to the true top, and the gap of 5.5 eV is HSE06's by our DFT code.", "As the Fermi level rises through the gap, the defect's charge goes from +3 to +2, then +1, then 0, then −1, then −3. (+3/+2) lies 0.37 eV above the valence-band top and 5.11 eV below the conduction-band bottom. (+2/+1) lies 0.66 eV above the valence-band top and 4.82 eV below the conduction-band bottom. (+1/0) lies 1.21 eV above the valence-band top and 4.27 eV below the conduction-band bottom. (0/−1) lies 1.66 eV above the valence-band top and 3.83 eV below the conduction-band bottom. (−1/−3) lies 1.79 eV above the valence-band top and 3.69 eV below the conduction-band bottom. It takes more than one electron at once (negative U), and there the charge −2 lies 0.52 eV higher.", "Counting from the valence-band top, the study from r²SCAN's energies, in the same gap, has (+3/+2) at 0.24 eV; (+2/+1) at 0.75 eV; (+1/0) at 1.07 eV; (0/−1) at 1.57 eV; (−1/−3) at 1.71 eV.", "At a charge of −3, its 7 nearest O (at first 2.34 to 2.75 Å away) move about 0.3 Å outwards. At a charge of −1, one O atom nearby moves 1.0 Å, and then has 1 O at 1.50 Å. At a charge of 0, with one unpaired electron and 95% of the atoms' spin on two O, one O atom nearby moves 1.1 Å, and then has 1 O at 1.34 Å, while one other O atom moves 0.6 Å towards the site. At a charge of +1, one O atom nearby moves 2.2 Å, into the empty site, and then has 2 O at 1.47 Å. At a charge of +2, with one unpaired electron and 75% of the atoms' spin on two O, one O atom nearby moves 2.4 Å, into the empty site, and then has 2 O at 1.37 Å.", "At a charge of +2, HSE06 leaves a force of 1.5 eV/Å, net of any in the perfect cell, on an atom, so that state might gain up to some tenths of an eV by relaxing.", "In the study in r²SCAN, the last hole at a charge of +3 and +2 is bound hardly more deeply, if at all, than one that traps itself in the perfect crystal, which gains 0.64 eV with its self-interaction avoided. So it may belong or pass to the host, and those charges may not be stable. HSE06 often makes so wide a gap too narrow, by a few tenths of an eV or, in the widest, by over 2 eV, so levels may lie further from one edge or both than is given, and one just inside the true gap may be missed."]}, "run_times": {"this_property": ["Our DFT code, r²SCAN single point (20 atoms, 32 k-points): 17 s on 4 vCPUs (AMD EPYC).", "Our DFT code, HSE06 single point with band energies (20 atoms, 16 k-points, bands at 1 k-point): 1.8 min on 16 vCPUs (AMD EPYC).", "Our DFT code, r²SCAN single point with band energies (20 atoms, 54 k-points, bands at 4 k-points): 24 s on 4 vCPUs (AMD EPYC).", "Our DFT code, r²SCAN DFPT Γ-point phonons, permittivity and Born charges with their ground state (20 atoms, 32 k-points, further k-points of its own for the field's response): 55 s on 16 vCPUs (AMD EPYC).", "pydefect, finite-size charge corrections, 79 runs: 2 to 5 s each on 4 vCPUs, summing to 3.7 min.", "Its runs, timed or not, include those on the perfect crystal, and the semilocal search for the defect's structures."]}}